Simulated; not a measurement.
{"formula": "Sr3Cu2Cd2As4", "space_group": "P-3m1", "property": "spin–orbit splittings at the band edges", "method": {"name": "r²SCAN with spin–orbit coupling", "program": "dft", "known_error": "In our tests on 11 semiconductors with no atom heavier than tellurium, r²SCAN's split-off energies were typically 5% under the measured ones (in Carrier and Wei, arXiv:cond-mat/0403409), while its gaps are usually too narrow, and its spin splittings have had only one test against measurement (Sakano et al., arXiv:1205.3005)."}, "notes": ["The bands, and so the gap, were made self-consistent with spin–orbit coupling, with no atom moved.", "The crystal has an inversion, which with time reversal keeps every level twofold, so no band's spins are split."], "values": {"r²SCAN_gap_without_the_coupling_eV": 0.5, "r²SCAN_gap_with_the_coupling_eV": 0.47, "valence_top_at": "Γ", "conduction_bottom_at": "Γ", "valence_spin_splitting_meV": 0, "valence_spin_splitting_coefficient_α_eV_Å": 0, "conduction_spin_splitting_meV": 0, "conduction_spin_splitting_coefficient_α_eV_Å": 0}, "structure": {"cell": {"a": 4.347, "c": 16.021}, "sites": [["Sr", "1a", 0, 0, 0], ["Sr", "2c", 0, 0, 0.2631], ["Cu", "2d", "1/3", "2/3", 0.1326], ["Cd", "2d", "1/3", "2/3", 0.5609], ["As", "2d", "1/3", "2/3", 0.3819], ["As", "2d", "1/3", "2/3", 0.8684]], "relaxed_in": "r²SCAN", "starting_structure": "a calculated one, made by putting other elements into a structure from the Materials Project or the Crystallography Open Database and relaxing it with the learned potential PET-OMat"}, "ground_state": {"method": "r²SCAN", "program": "dft", "energy_above_hull_meV_per_atom": 13, "magnetic_order": "none"}, "notes_on_the_results": {"notes": ["Without the coupling, neither edge is a threefold level that lies clear of the other bands, so no split-off energy is given.", "The remaining notes are on the crystal's structure and ground state.", "At its size, the gap in r²SCAN is typically 20 to 40% too narrow, by our tests, and can be under half the real one."]}, "run_times": {"this_property": ["r²SCAN+SOC single point with band energies (11 atoms, 72 k-points, with a search for the band edges over many further k-points): 23 s on 16 vCPUs (Intel Xeon)."]}}